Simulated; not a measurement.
{"formula": "ScTi5Ir6", "space_group": "Immm", "property": "plasma frequency and Fermi velocity", "method": {"name": "r²SCAN", "program": "The DFT code and BoltzTraP2 26.3.1", "known_error": "In our tests on 28 metals, its plasma frequencies missed the measured ones by 13% in the median and were mostly too high, most of all in the magnets Fe and FeSn, at 1.7 and 2.6 times the measured."}, "notes": ["BoltzTraP2 interpolated the bands from 1319 irreducible k-points. The sums over the Fermi surface are at 300 K, without spin–orbit coupling. The plasma frequency is Drude's, unscreened. All electrons are taken to have one mean free path λ, which isn't calculated. Correlations that make electrons heavier are left out."], "structure": {"cell": {"a": 4.228, "b": 6.918, "c": 12.44}, "sites": [["Sc", "2a", 0, 0, 0], ["Ti", "2d", 0.5, 0, 0.5], ["Ti", "4i", 0, 0, 0.321], ["Ti", "4j", 0.5, 0, 0.1554], ["Ir", "4h", 0, 0.2215, 0.5], ["Ir", "8l", 0, 0.2687, 0.1691]], "relaxed_in": "r²SCAN", "starting_structure": "a calculated one from the Alexandria database"}, "values": {"plasma_frequency_eV": 4.04, "rms_fermi_velocity_1e5_m_per_s": 3.31, "resistivity_times_mean_free_path_1e-16_ohm_m2": 11.8, "lowest_plasma_frequency_eV": 3.7, "highest_plasma_frequency_eV": 4.63, "resistivity_times_mean_free_path_along_best_axis_1e-16_ohm_m2": 7.8, "resistivity_times_mean_free_path_along_worst_axis_1e-16_ohm_m2": 16.6}, "ground_state": {"method": "r²SCAN", "program": "dft", "energy_above_hull_meV_per_atom": 29, "magnetic_order": "none"}, "notes_on_the_results": {"notes": ["The plasma frequency is 4.63 eV along b, 3.71 along a and 3.70 along c, with a root mean square of 4.04. On their own k-mesh, these sums have 0.86 states per eV and atom at the Fermi level.", "The resistivity times λ is 7.80 × 10⁻¹⁶ Ω m² along b, 15.1 along a and 16.6 along c, with a harmonic mean of 11.8."]}, "run_times": {"this_property": ["r²SCAN single point with band energies, 8 runs (12 atoms, 240 k-points): from 10 s (bands at 77 k-points) to 24 s (bands at 660 k-points) on 16 vCPUs (AMD EPYC), summing to 2.5 min.", "BoltzTraP2, band interpolation and Boltzmann transport, 4 runs (12 atoms): from 6 s (7 bands, 77 irreducible k-points) to 17 s (8 bands, 1,319 irreducible k-points) on 4 vCPUs (AMD EPYC), summing to 39 s.", "Together these used 42 vCPU-minutes."]}}